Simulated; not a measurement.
{"formula": "AgAlP2S6", "space_group": "C2", "property": "large polarons", "method": {"name": "r²SCAN+rVV10, by Fröhlich's model and Feynman's solution of it, from the band masses, the Born charges and the vibrations at Γ, with the response to a field in r²SCAN", "program": "dft", "known_error": "In our tests on six simple semiconductors and halides, the electrons' coupling lay within 20% of the value that follows from measurements in five (listed by Devreese, arXiv:cond-mat/0004497) and was half of it in CuCl (whose measured phonon we took from memory), and holes, edges of d or f bands and compounds of Pb, Bi or Po weren't tested."}, "notes": ["Masses are in electron masses, at the polar phonons' energy from each band edge, and α is the Fröhlich coupling. The model leaves out short-range forces, which can trap a carrier whatever its α.", "Here k is in the reciprocal vectors of the cell that is given.", "The remaining notes are on the crystal's structure and ground state.", "r²SCAN+rVV10 puts Cu's and Ag's filled d levels too high, so such a compound's gap is typically 0.6 to 1.1 eV too narrow, and can close."], "structure": {"cell": {"a": 6.016, "b": 10.429, "c": 6.762, "beta": 106.75}, "sites": [["Ag", "2a", 0, 0, 0], ["Al", "2a", 0, 0.666, 0], ["P", "4c", 0.0554, 0.3334, 0.1697], ["S", "4c", 0.2134, 0.506, 0.2516], ["S", "4c", 0.2265, 0.6803, 0.7514], ["S", "4c", 0.2549, 0.8131, 0.249]], "relaxed_in": "r²SCAN+rVV10", "starting_structure": "a calculated one, made by putting other elements into a structure from the Materials Project or the Crystallography Open Database and relaxing it with the learned potential PET-OMat"}, "values": {"electron_frohlich_coupling": 0.819, "electron_polaron_binding_meV": 28, "electron_polaron_mass_m_e": 0.48, "hole_frohlich_coupling": 1.2, "hole_polaron_binding_meV": 41, "hole_polaron_mass_m_e": 1.0, "mean_longitudinal_polar_phonon_meV": 34}, "ground_state": {"method": "r²SCAN+rVV10", "program": "dft", "energy_above_hull_meV_per_atom": 0, "magnetic_order": "none"}, "notes_on_the_results": {"notes": ["ε∞ is 6.07 and ε₀ is 9.91, and 1/ε∞ − 1/ε₀, as a mean over directions, is 0.0602. The longitudinal polar modes that screen most lie between 14 and 72 meV. One mean stands for them only roughly.", "Electrons, at Γ: the conductivity mass is 0.41, and α uses ⟨√m⟩² = 0.43. Summed over the polar modes, α is 0.82, and with a mean phonon of 34 meV the length √(ħ/2mω) is 16.2 Å. The polaron is bound by 28.0 meV, and its mass is 0.48.", "Holes, at the zone-boundary point k = (0, 1, 0): the conductivity mass is 0.81, and α uses ⟨√m⟩² = 0.91. Summed over the polar modes, α is 1.20, and with a mean phonon of 34 meV the length √(ħ/2mω) is 11.1 Å. The polaron is bound by 41.3 meV, and its mass is 1.0. With the band's anisotropy, the coupling is taken to add to the polaron's mass as α = 1.40 would in a round band. By direction and band, the masses run from about 0.44 to 2.3 or more, so one mass stands for them only roughly. Another valley at the zone-boundary point k = (0.5, 0.5, −0.5), 0.14 eV further from the gap, is left out."]}, "run_times": {"this_property": ["r²SCAN+rVV10 finite-difference Γ-point phonons with their ground state (10 atoms, 100 k-points): 81 s on 16 vCPUs (AMD EPYC).", "r²SCAN DFPT permittivity and Born charges with their ground state (10 atoms, 100 k-points, further k-points of its own for the field's response): 20 s on 16 vCPUs (AMD EPYC).", "r²SCAN+rVV10 single point with band energies, 2 runs (10 atoms, 48 k-points, bands at 105 k-points): 7 s each on 16 vCPUs (AMD EPYC).", "r²SCAN+rVV10 single point with band energies, 3 runs (10 atoms, 48 k-points, bands at 8 k-points): 9 to 10 s each on 4 vCPUs (AMD EPYC), summing to 29 s.", "Together these used 33 vCPU-minutes."]}}